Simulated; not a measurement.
{"formula": "WMo3Se8", "space_group": "P-6m2", "property": "point defect", "of": {"defect": "Se vacancy", "site": ["Se", "2h", "1/3", "2/3", 0.4368]}, "method": {"name": "DD-RSH-CAM supercell at one k-point, with the atoms held where r²SCAN+rVV10 left them after a search in PBEsol, and corrected for its size", "program": "VASP 6.6.1, with our DFT code for the band gap and the permittivities, and pydefect 0.10.1 for the correction", "known_error": "Seven anion vacancies' levels were 0.2 eV from measured ones on average."}, "caution": "Some of these results are doubtful; see the notes after them.", "values": {"stable_charges": null, "transition_levels": null}, "structure": {"cell": {"a": 3.304, "c": 26.212}, "sites": [["W", "1a", 0, 0, 0], ["Mo", "1b", 0, 0, 0.5], ["Mo", "2h", "1/3", "2/3", 0.2502], ["Se", "2g", 0, 0, 0.187], ["Se", "2g", 0, 0, 0.3135], ["Se", "2h", "1/3", "2/3", 0.0635], ["Se", "2h", "1/3", "2/3", 0.4368]], "relaxed_in": "r²SCAN+rVV10", "starting_structure": "a calculated one from the Alexandria database"}, "ground_state": {"method": "r²SCAN+rVV10", "program": "our DFT code", "energy_above_hull_meV_per_atom": 0, "magnetic_order": "none"}, "notes_on_the_results": {"notes": ["Charges from +2 to −2 were calculated, in a supercell of 108 atoms whose images lie 9.9 Å apart. There, at one mean-value k-point, away from Γ, VASP relaxed eleven defect structures with PBEsol, and then, with r²SCAN+rVV10, the best at each charge that the defect held. A relaxation stops, often at its first step in the second functional, once it is predicted to gain under 4 meV more in the first or 8 meV in the second, and that gain is counted. One that runs out of steps may have up to 50 meV left. The size correction (after Kumagai and Oba) uses a static permittivity taken as 6.7 to 15.9 by axis. In our DFT code's perturbation theory with r²SCAN a polar vibration is too near zero in frequency to fix the permittivity, and that vibration is taken as real and very soft. Of three sites it is on the one that is lowest at a charge of +2, by 0.01 and 0.14 eV in PBEsol. Its other charges were started only there, and on another site its levels may differ. Of the four sites that Se has, only three were calculated.", "VASP then ran DD-RSH-CAM on three of the defect's structures and on the perfect cell, with the atoms held. Those are the states that were stable in r²SCAN or might become so, and the hybrid hasn't tested any other charge. The valence-band top is the perfect cell's highest level, moved by r²SCAN's step from its k-point to the true top, and the gap of 1.4 eV is DD-RSH-CAM's by our DFT code. These values leave out spin–orbit coupling, which narrows the ground state's gap by 0.04 eV. DD-RSH-CAM's share of exact exchange falls from 100% at short range to 8% at long range, which is the inverse of the crystal's electronic permittivity, and is half way between at 0.4 Å. Where a band edge is made of d levels whose shell isn't full, DD-RSH-CAM's gap can be far too wide: by 1 to 3 eV in the monoxides from MnO to NiO (Liu et al., 2020, J. Phys.: Condens. Matter 32, 015502). In our tests it is 0.7 eV too wide in TiO₂, whose shell is empty, and in LiCoO₂, whose cobalt has no moment, it is 6.5 eV where HSE06 gives 4.2.", "Its levels in DD-RSH-CAM aren't settled, since not every run finished soundly.", "Counting from the valence-band top, the study from r²SCAN+rVV10's energies, in HSE06's gap of 1.4 eV, has (0/−1) at 0.91 eV. That puts (0/−1) 0.46 eV below HSE06's conduction-band bottom.", "These further numbers aren't settled. By DD-RSH-CAM's own states, at 0 and −1, (0/−1) lies 0.43 eV below the conduction-band bottom.", "The remaining notes are on the crystal's structure and ground state.", "The crystal's relaxation began in space group P3m1 with 12 atoms in the primitive cell, and ended within 0.03 Å of the higher symmetry of space group P-6m2.", "At its size, the gap in r²SCAN+rVV10 is typically 20 to 40% too narrow, by our tests, and can be under half the real one."]}, "run_times": {"this_property": ["Our DFT code, r²SCAN DFPT permittivity and Born charges with their ground state (12 atoms, 200 k-points, further k-points of its own for the field's response): 31 s on 16 vCPUs (AMD EPYC).", "Our DFT code, RPA@r²SCAN dielectric matrix at one q-point with its ground state (12 atoms, 9 k-points, 1,034 empty bands, 150 eV screening cutoff): 82 s on 16 vCPUs (AMD EPYC).", "Our DFT code, DD-RSH-CAM single point, 2 runs (12 atoms, 64 k-points): 62 to 63 s each on 16 vCPUs (AMD EPYC).", "Our DFT code, DD-RSH-CAM's screened stand-in single point with band energies (12 atoms, 64 k-points, bands at 2 k-points): 89 s on 16 vCPUs (AMD EPYC).", "Our DFT code, r²SCAN single point, 2 runs (12 atoms): 11 s (49 k-points) and 19 s (242 k-points) on 4 vCPUs (AMD EPYC).", "Our DFT code, r²SCAN single point with band energies, 3 runs (12 atoms): from 16 s (49 k-points, bands at 18 k-points) to 26 s (162 k-points, bands at 4 k-points) on 4 vCPUs (AMD EPYC), summing to 67 s.", "Our DFT code, HSE06 single point with band energies (12 atoms, 64 k-points, bands at 2 k-points): 74 s on 16 vCPUs (AMD EPYC).", "Our DFT code, r²SCAN DFPT Γ-point phonons, permittivity and Born charges with their ground state (12 atoms, 200 k-points, further k-points of its own for the field's response): 2.1 min on 16 vCPUs (AMD EPYC).", "pydefect, finite-size charge corrections, 12 runs: 2 to 4 s each on 4 vCPUs, summing to 30 s.", "Its runs, timed or not, include those on the perfect crystal, and the semilocal search for the defect's structures."]}}